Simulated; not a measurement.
{"formula": "AgMnTaS4", "space_group": "Imma", "property": "plasma frequency and Fermi velocity", "method": {"name": "r²SCAN", "program": "The DFT code and BoltzTraP2 26.3.1", "known_error": "In our tests on 28 metals, its plasma frequencies missed the measured ones by 13% in the median and were mostly too high, most of all in the magnets Fe and FeSn, at 1.7 and 2.6 times the measured."}, "notes": ["BoltzTraP2 interpolated the bands from 518 irreducible k-points. The sums over the Fermi surface are at 300 K, without spin–orbit coupling. The plasma frequency is Drude's, unscreened. All electrons are taken to have one mean free path λ, which isn't calculated. Correlations that make electrons heavier are left out.", "These are the figures of the magnetic order that is given, and can change much with that order.", "The remaining notes are on the crystal's structure and ground state.", "Without a U, r²SCAN can turn an insulating sulfide or selenide with moments into a metal, as r²SCAN did GaV₄S₈ in our tests, though most such metals had no gap in HSE06 either.", "r²SCAN can give a metal moments that are too large, or that the real one lacks, and can choose the wrong order."], "values": {"plasma_frequency_eV": 1.87, "rms_fermi_velocity_1e5_m_per_s": 3.45, "resistivity_times_mean_free_path_1e-16_ohm_m2": 52.5, "lowest_plasma_frequency_eV": 1.58, "highest_plasma_frequency_eV": 2.31, "resistivity_times_mean_free_path_along_best_axis_1e-16_ohm_m2": 36.9, "resistivity_times_mean_free_path_along_worst_axis_1e-16_ohm_m2": 68.3}, "structure": {"cell": {"a": 7.147, "b": 7.343, "c": 10.931}, "sites": [["Ag", "4e", 0, 0.25, 0.612], ["Mn", "4a", 0, 0, 0], ["Ta", "4c", 0.25, 0.25, 0.25], ["S", "8h", 0, 0.0181, 0.248], ["S", "8i", 0.2283, 0.25, 0.0261]], "relaxed_in": "r²SCAN", "starting_structure": "a calculated one from the Alexandria database"}, "ground_state": {"method": "r²SCAN", "program": "dft", "energy_above_hull_meV_per_atom": 27, "magnetic_order": "antiferromagnetic"}, "notes_on_the_results": {"notes": ["The plasma frequency is 2.31 eV along a, 1.64 along b and 1.58 along c, with a root mean square of 1.87. On their own k-mesh, these sums have 0.23 states per eV and atom at the Fermi level.", "The resistivity times λ is 36.9 × 10⁻¹⁶ Ω m² along a, 65.1 along b and 68.3 along c, with a harmonic mean of 52.5."]}, "run_times": {"this_property": ["r²SCAN single point with band energies, 5 runs (14 atoms, 384 k-points, spin-polarised): from 29 s (bands at 72 k-points) to 83 s (bands at 320 k-points) on 16 vCPUs (AMD EPYC), summing to 4.5 min.", "BoltzTraP2, band interpolation and Boltzmann transport, 3 runs (14 atoms, 6 bands): from 3 s (72 irreducible k-points) to 4 s (518 irreducible k-points) on 4 vCPUs (AMD EPYC), summing to 10 s.", "Together these used 73 vCPU-minutes."]}}